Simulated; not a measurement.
{"formula": "LaZrPd4Al2", "space_group": "P-6m2", "property": "Bader charges", "method": {"name": "r²SCAN, with Bader's analysis of the density", "program": "our DFT code", "known_error": "In our tests on over 100 crystals, our DFT code's and VASP's mean charges of an element differed by 0.01 e in the median, and by about 0.3 e at most, in perchlorates, where our DFT code's match a calculation with all the electrons."}, "notes": ["Sites are numbered by element in the order of the structure's list, and are given only where an element's atoms differ by 0.05 e or more.", "A Bader charge is not an oxidation state: in a salt it's usually smaller, and in an alloy it also counts how the atoms share the space.", "Our own script averages the atoms' charges, and gives any maximum of the density on a bond between two like atoms of a non-metal or metalloid to those atoms.", "Electrons between the atoms, as in an electride, count as an atom's unless the density has a maximum there."], "structure": {"cell": {"a": 4.361, "c": 9.151}, "sites": [["La", "1a", 0, 0, 0], ["Zr", "1d", "1/3", "2/3", 0.5], ["Pd", "2g", 0, 0, 0.3453], ["Pd", "2h", "1/3", "2/3", 0.1939], ["Al", "2i", "2/3", "1/3", 0.28]], "relaxed_in": "r²SCAN", "starting_structure": "a calculated one from the Open Quantum Materials Database"}, "values": {"mean_charges_e": {"La": 1.53, "Zr": 1.73, "Pd": -1.54, "Al": 1.45}, "charges_of_unlike_sites_e": {"Pd1": -1.6, "Pd2": -1.48}, "mean_basin_volumes_Å3": {"La": 22.1, "Zr": 14.2, "Pd": 23.6, "Al": 10.0}}, "ground_state": {"method": "r²SCAN", "program": "our DFT code", "energy_above_hull_meV_per_atom": 28, "magnetic_order": "none"}, "run_times": {"this_property": ["Our DFT code, r²SCAN single point with Bader charges (8 atoms, 864 k-points): 36 s on 4 vCPUs (AMD EPYC)."]}}